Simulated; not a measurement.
{"subject": "Segregation of Ru to the coincidence interface of Ir(111) with Al-terminated α-Al2O3(0001)", "series": ["Guests at the coincidence interface of Ir(111) with Al-terminated α-Al2O3(0001), in which the guest changes", "Ru at the interfaces of Ir (fcc), in which the other material or the faces that meet changes"], "method": "Plane-wave PAW r²SCAN, at a cutoff of 570 eV, with no spin–orbit coupling, zero-point energy or entropy. The periodic cell has 152 sites and one guest for every 0.77 nm² of the interface, 9.4 Å from its images. Its size is fixed, and its second interface, whose atoms are held, is 13.1 Å away across the Ir. The learned potential PET-MAD proposed forms at the interface from 19 starts. r²SCAN relaxed 4 of those forms, mostly the likeliest to be lowest. The perfect crystal, in a cell of 108 sites, was searched likewise. The starts had the guest both on sites and in holes, and an atom that it replaces goes to the perfect crystal. A guest beside a vacancy wasn't tried, and a large one may lie lower there. Nor was it tried on the sites of the Al2O3 or inside that, where it may lie lower. Relaxations ran to 0.015 eV/Å, looser than the program's default, on 6 k-points with a Gaussian smearing of 0.25 eV. Each energy is a single point on 36 k-points, at a smearing of 0.15 eV, with a search for lower electronic states, extrapolated to no smearing. In those the program solves a few k-points and interpolates to the rest, which isn't its default, and the search's trials take a coarser mesh. The other cells' meshes are about as dense. The other methods are such single points on r²SCAN's lowest structures, scaled to their own volume of Ir: PBEsol (510 eV, lengths × 0.9959) and RPBE (510 eV, lengths × 1.011). Neighbours are an element's atoms up to 1.25 times as far as its nearest. A segregation energy is a form's energy less that of the guest's lowest form in the perfect crystal, so a negative one means that the interface binds it. Whether the guest would dissolve or precipitate isn't tested.", "known_errors": "In our tests on 6 cases at interfaces, twice the area moved the lowest segregation energy by 0.04 eV on average (8% of the mean size, and at most 0.11 eV), and the change in the work of separation by 0.07 eV on average (8% of the mean size, and at most 0.18 eV). Harder searches on other potentials found a form over 0.05 eV lower, in the bulk or at the interface, in none of 20 random cases, and on the faces in 4 of 20. None of those tests had a compound wire or SiO2. ", "lab_check": "Too few measurements could be compared to pass or fail our segregation energies at interfaces. Against the only one, a loosely measured enthalpy at Al's interface with Al₂O₃, r²SCAN bound the guest too weakly, by 57% of the measured size.", "clean_interface": {"method": "r²SCAN", "surface_cells_of_wire_and_partner": [3, 1], "angle_between_their_shortest_lattice_vectors_deg": 30.0, "wire_strain_percent": 0, "partner_principal_strains_percent": [-1.1, -1.1], "wire_thickness_A": 13.1, "partner_thickness_A": 9.6, "wire_atoms_in_a_full_layer": 12, "wire_atoms_added_at_the_interface": 0, "wires_outer_layers": [{"atoms": 12, "spacing_from_the_partners_first_layer_A": 2.04}], "pairs_across_the_interface": {"Ir-Al": {"shortest_A": 2.61, "within_3.14_A": {"pairs_per_nm2": 15.6, "mean_A": 2.61}}, "Ir-O": {"shortest_A": 2.55}}, "work_of_separation_J_m2": 1.23, "work_of_parting_one_layer_within_the_wire_J_m2": 4.98, "found_by": "learned potentials' searches over translations and the number of the wire's atoms, with the lowest forms relaxed in r²SCAN. The orientation and termination were chosen, and the interface was kept sharp.", "works_between_the_materials": "They're of this form in a slab with the oxide's far face bare, since a second interface raises them."}, "in_the_perfect_crystal": [{"form": "in place of Ir", "r²SCAN": {"site_without_the_guest": {"neighbours": "12 Ir at a mean 2.72 Å", "Voronoi_volume_A3": 14.2}, "guest_to_neighbours_A": {"Ir": [2.71, 2.71, 2.71, 2.71, 2.71, 2.71, 2.71, 2.71, 2.71, 2.71, 2.71, 2.71]}, "guest_Voronoi_volume_A3": 14.0, "largest_move_of_the_host_A": 0.01, "guest_Bader_charge_e": 0.38}}], "at_the_interface": [{"form": "in place of Ir, 3.2 Å from the plane (the tightest site)", "such_places_per_nm2": 5.21, "r²SCAN": {"site_without_the_guest": {"neighbours": "12 Ir at a mean 2.71 Å", "Voronoi_volume_A3": 14.0}, "guest_to_neighbours_A": {"Ir": [2.67, 2.68, 2.68, 2.68, 2.68, 2.69, 2.71, 2.71, 2.71, 2.71, 2.71, 2.71]}, "guest_Voronoi_volume_A3": 13.8, "largest_move_of_the_host_A": 0.01, "guest_Bader_charge_e": 0.44, "segregation_energy_eV": -0.11}}, {"form": "in place of Ir, 3.2 Å from the plane", "such_places_per_nm2": 5.21, "r²SCAN": {"site_without_the_guest": {"neighbours": "12 Ir at a mean 2.71 Å", "Voronoi_volume_A3": 14.0}, "guest_to_neighbours_A": {"Ir": [2.67, 2.68, 2.68, 2.69, 2.69, 2.69, 2.7, 2.71, 2.71, 2.71, 2.71, 2.71]}, "guest_Voronoi_volume_A3": 13.8, "largest_move_of_the_host_A": 0.01, "guest_Bader_charge_e": 0.44, "segregation_energy_eV": -0.11}}, {"form": "in place of Ir, 3.2 Å from the plane", "such_places_per_nm2": 5.21, "r²SCAN": {"site_without_the_guest": {"neighbours": "12 Ir at a mean 2.72 Å", "Voronoi_volume_A3": 14.2}, "guest_to_neighbours_A": {"Ir": [2.7, 2.7, 2.7, 2.71, 2.71, 2.71, 2.71, 2.71, 2.71, 2.71, 2.72, 2.72]}, "guest_Voronoi_volume_A3": 14.0, "largest_move_of_the_host_A": 0.02, "guest_Bader_charge_e": 0.44, "segregation_energy_eV": -0.1}}, {"form": "in place of Ir, 1.0 Å from the plane (the roomiest site)", "such_places_per_nm2": 15.62, "r²SCAN": {"site_without_the_guest": {"neighbours": "1 O at a mean 2.55 Å, 1 Al at a mean 2.61 Å and 9 Ir at a mean 2.72 Å", "Voronoi_volume_A3": 14.5}, "guest_to_neighbours_A": {"O": [2.46], "Al": [2.63], "Ir": [2.64, 2.65, 2.66, 2.66, 2.66, 2.66, 2.72, 2.85, 2.85]}, "guest_Voronoi_volume_A3": 14.2, "largest_move_of_the_host_A": 0.07, "guest_Bader_charge_e": 0.28, "segregation_energy_eV": 0.15}}], "lowest_form": {"segregation_energy_eV": {"r²SCAN": -0.11, "PBEsol": -0.1, "RPBE": -0.1}, "agreement": "The methods agree on the sign. In r²SCAN, PBEsol and RPBE the interface binds the guest. They span 0.01 eV, or 9% of the largest."}, "cohesion": {"method": "The cell is parted between its two materials by 13 Å of vacuum, with a dipole correction, and relaxed. The change in the work of separation is the guest's energy on the faces less that in its lowest form at the interface (Rice and Wang's measure), so a positive one strengthens it and a negative one embrittles it. This is ideal brittle parting, with no plasticity, and it matters only as far as the guest gathers there. r²SCAN relaxed 2 of the potential's forms on the faces. The two materials stay joined at the cell's second interface.", "lab_check": "This sort missed its lab check, of the sign of a guest's effect on adhesion. With the guest in the lowest form that counted on either face, r²SCAN (in some cases r²SCAN+rVV10) had the right sign in 12 of 13 cases where it lowers a measured adhesion, and in 6 of 11 where it raises one (3 of 11 before we found values on oxides' faces unsound, and stopped counting them). With the guest kept on the wire's face those were 9 of 13 and 9 of 11. Most of the measurements are loose, and a bare face can be far more reactive than a real one.", "with_the_guest_on_the_face_of_the_wire": {"form": "in place of Ir, 2.2 Å beneath the outermost plane of the face of Ir", "r²SCAN": {"site_without_the_guest": {"neighbours": "12 Ir at a mean 2.71 Å", "Voronoi_volume_A3": 14.0}, "guest_to_neighbours_A": {"Ir": [2.65, 2.65, 2.65, 2.71, 2.71, 2.71, 2.71, 2.71, 2.71, 2.71, 2.71, 2.71]}, "guest_Voronoi_volume_A3": 13.8, "largest_move_of_the_host_A": 0.02, "guest_Bader_charge_e": 0.44, "change_in_work_function_eV": -0.02, "segregation_energy_eV": -0.09}, "change_in_work_of_separation_eV_per_guest": {"r²SCAN": 0.02, "PBEsol": 0.03, "RPBE": 0.03}, "at_this_coverage": {"r²SCAN": {"J_m2": 0.0, "percent_of_the_clean_work": 0.3}}, "agreement": "In r²SCAN, PBEsol and RPBE the value is within 0.05 eV of zero."}, "with_the_guest_on_the_face_of_the_other_material": "No value is given. In this cell a guest there can trade electrons with the wire, through the second interface, which it couldn't once they were parted. "}, "structure": {"about": "The lowest form at the interface, relaxed in r²SCAN, in Å, from the guest outwards. The interface is normal to z.", "cell": [[8.156, 4.709, 0.0], [-8.156, 4.709, 0.0], [0.0, 0.0, 22.631]], "atoms": "Ru 0.00 0.00 0.00; Ir 1.30 -0.81 2.19; Ir 0.05 1.53 2.19; Ir -1.36 -0.72 2.19; Ir 1.35 0.78 -2.18; Ir 0.00 -1.56 -2.18; Ir -1.35 0.78 -2.18; Ir 1.35 -2.34 -0.01; Ir 1.35 2.34 -0.01; Ir -1.35 -2.34 0.03; Ir -2.71 0.00 -0.01; Ir 2.71 0.00 0.03; Ir -1.35 2.35 0.03; Ir 2.72 -1.57 -2.19; Ir 0.00 3.14 -2.19; Ir -2.72 -1.57 -2.19; Ir 2.72 1.63 2.20; Ir 0.05 -3.17 2.20; Ir -2.77 1.54 2.20; Ir 1.30 3.89 2.20; Ir 2.72 -3.08 2.20; Ir -4.03 -0.82 2.20; Ir 4.08 0.78 -2.19; Ir 2.72 3.14 -2.19; Ir -1.36 -3.92 -2.19; Ir -2.72 3.14 -2.19; Ir 1.36 -3.92 -2.19; Ir -4.08 0.78 -2.19; Ir 1.36 -0.79 -4.43; Ir 0.00 1.57 -4.43; Ir -1.36 -0.78 -4.43; Ir 0.00 -4.71 -0.01; Ir 4.08 2.35 -0.01; Ir 4.08 -2.35 -0.01; Ir 4.13 -0.82 2.20; O -1.32 -0.70 4.75; O 0.05 1.50 4.75; O 1.27 -0.79 4.76; Al 2.72 0.00 4.24; Al -1.36 2.35 4.24; Al -1.36 -2.35 4.24; Ir 2.72 1.57 -4.44; Ir -2.72 1.57 -4.44; Ir 5.44 0.00 -0.01; Ir -5.44 0.00 0.03; Ir 0.00 -3.14 -4.44; O 2.75 1.65 4.75; O 0.05 -3.21 4.75; O -2.81 1.56 4.75; Al 0.00 0.00 5.92; Ir 5.38 1.54 2.20; Ir 2.72 -3.14 -4.43; Ir 1.36 3.92 -4.43; Ir 4.08 -0.79 -4.43; Ir -4.08 -0.78 -4.43; Al 1.36 2.35 5.66; Al 1.36 -2.35 5.66; Al -2.72 0.00 5.66; O 2.75 -3.05 4.75; O 1.27 3.91 4.75; O -4.02 -0.86 4.75; O 4.13 -0.86 4.75; Ir 0.00 0.00 -6.61; Al -5.44 0.00 4.24; O 1.35 0.89 6.90; O 0.10 -1.62 6.90; O -1.45 0.72 6.90; Ir 2.72 0.00 -6.62; Ir -1.36 2.35 -6.62; Ir -1.36 -2.35 -6.62; Ir 6.80 -0.72 2.21; Ir 1.36 2.35 -6.65; Ir 1.36 -2.36 -6.65; Ir 5.44 1.57 -4.43; Ir -2.72 0.00 -6.65; O 5.34 1.56 4.75; Al 4.08 -2.36 5.92; Al 4.08 2.35 5.92; O 2.63 -1.63 6.90; O 0.10 3.09 6.90; O -2.73 -1.46 6.90; Al 5.44 0.00 5.65; O 2.63 3.08 6.90; O 1.35 -3.82 6.90; O -3.98 0.74 6.90; O 4.17 0.73 6.90; Ir 4.07 -2.35 -6.62; Ir 0.00 4.71 -6.62; Ir 4.08 2.35 -6.62; Ir 6.79 -0.79 -4.43; Al 2.72 0.00 7.76; Al -1.36 2.35 7.76; Al -1.36 -2.36 7.76; O 6.83 -0.70 4.75; Ir -5.44 0.00 -6.62; Ir 5.43 0.00 -6.65; Al 1.36 2.35 8.24; Al 1.36 -2.36 8.24; Al -2.72 0.00 8.24; O 5.43 -1.46 6.90; Ir 1.36 0.72 -8.83; Ir -1.30 0.81 -8.83; Ir -0.06 -1.54 -8.83; O -0.10 1.62 9.10; O 1.45 -0.73 9.10; O -1.35 -0.89 9.10; Ir 2.77 -1.54 -8.83; Ir -0.06 3.17 -8.83; Ir -2.72 -1.63 -8.83; Al -5.44 0.00 7.76; O 2.72 1.46 9.10; O -0.10 -3.09 9.10; O -2.63 1.63 9.10; O 6.70 0.72 6.90; Ir 4.02 0.82 -8.83; Ir -2.72 3.07 -8.83; Ir -1.30 -3.89 -8.83; Ir -4.13 0.82 -8.83; Al 5.44 0.00 8.24; O 3.98 -0.74 9.10; O -1.35 3.81 9.10; O -2.63 -3.08 9.10; O -4.18 -0.74 9.10; Al 8.15 0.00 5.92; Al 0.00 0.00 10.08; Ir -5.38 -1.54 -8.83; Al 2.72 0.00 10.34; Al -1.36 2.35 10.34; Al -1.36 -2.36 10.34; O -5.43 1.46 9.10; Al 4.08 2.35 10.08; Al 4.08 -2.36 10.08; Ir -6.80 0.72 -8.83; Al 1.36 2.35 -10.87; Al 1.36 -2.35 -10.87; Al -2.72 0.00 -10.87; O -6.71 -0.73 9.10; O 1.32 0.70 11.25; O -0.06 -1.50 11.25; O -1.27 0.79 11.25; Al -5.44 0.00 10.34; O 2.81 -1.56 11.25; O -0.06 3.21 11.25; O -2.76 -1.65 11.25; O 4.02 0.86 11.25; O -2.76 3.06 11.25; O -1.27 -3.91 11.25; O -4.13 0.86 11.25; Al 5.44 0.00 -10.87; O -5.35 -1.56 11.25; Al 8.15 0.00 10.08; O -6.84 0.70 11.25"}, "run_times": ["relaxations with the learned potential PET-MAD, which propose the guest's sites, 3 runs (108 to 152 atoms): 150 to 243 s each on 16 vCPUs (AMD EPYC, Intel Xeon).", "r²SCAN relaxation, 10 runs (108 to 152 atoms): 135 to 591 s each on 8 vCPUs (AMD EPYC, Intel Xeon).", "r²SCAN single point, with a search for lower electronic states, in the DFT code, 7 runs (108 to 152 atoms): 302 to 2,327 s each on 16 vCPUs (AMD EPYC, Intel Xeon).", "r²SCAN single point, with a search for lower electronic states, in the DFT code, 2 runs (108 to 152 atoms): 52 to 72 s each on one H200.", "PBEsol stresses of the perfect crystal, for its lattice, in the DFT code (1 atoms): 5 s on 16 vCPUs (AMD EPYC).", "PBEsol single point, with a search for lower electronic states, in the DFT code, 3 runs (108 to 152 atoms): 234 to 1,043 s each on 16 vCPUs (AMD EPYC, Intel Xeon).", "PBEsol single point, with a search for lower electronic states, in the DFT code, 2 runs (108 to 152 atoms): 22 to 34 s each on one H200.", "RPBE stresses of the perfect crystal, for its lattice, in the DFT code (1 atoms): 5 s on 16 vCPUs (AMD EPYC).", "RPBE single point, with a search for lower electronic states, in the DFT code, 3 runs (108 to 152 atoms): 529 to 1,044 s each on 16 vCPUs (AMD EPYC, Intel Xeon).", "RPBE single point, with a search for lower electronic states, in the DFT code, 2 runs (108 to 152 atoms): 30 to 37 s each on one H100.", "r²SCAN relaxation, 4 runs (152 atoms): 339 to 748 s each on 16 vCPUs (AMD EPYC, Intel Xeon).", "PBEsol single point, with a search for lower electronic states, in the DFT code (152 atoms): 38 s on one H100.", "RPBE single point, with a search for lower electronic states, in the DFT code (152 atoms): 35 s on one H200."]}